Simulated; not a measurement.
{"material": "amorphous Ge₃₈Sb₁₄Te₄₈", "family": "selector and phase-change alloys", "design": {"base": "Te", "second": "Ge", "second_percent": 38, "third": "Sb", "third_percent": 14, "fourth": null, "fourth_percent": 0}, "nominal_atomic_percent": {"Ge": 38.0, "Sb": 14.0, "Te": 48.0}, "method": "One cell of this glass, which learned potentials quenched from the melt and DFT then relaxed. One cell's values scatter about the glass's. The melts were cooled under a load, which was chosen to bring six trial glasses near their measured densities. So fast a quench leaves more disorder than a real glass has, and the composition may really crystallise or unmix. VASP then calculated the cells in r²SCAN+rVV10 at one k-point, without spin. A cell counts as relaxed if no force is over 0.15 eV/Å. A learned potential proposes how the ions follow a strain or a field, and directions in which it slides are pinned. That can leave one cell's modulus a fifth too high. The moduli are Voigt's averages, an upper bound. Neighbours are counted within 0.4 Å of the sum of their covalent radii but not across four-membered rings, and their means are over the atoms. The mean bond length averages each kind of bond's median. The formation energy is from the elements' crystals and molecules, whose runs had their own cutoff and k-meshes, with no correction. The electrons' responses are plain r²SCAN's. The spectrum is of independent electrons on a finer mesh, with the empty bands raised by HSE06's shift. Tauc's line is fitted where α is 100,000 to 400,000 per cm. The index is at 1550 nm, from that spectrum alone. The index leaves out the defects' absorption, below the Tauc gap or under 0.25 eV in r²SCAN. A nearly gapless cell's index can be a fifth from the others'.", "check_against_measurements": {"summary": "Against measurements on chalcogenide films and glasses, this method's mean error, and its root-mean-square error in a change, were: density 3% low and 4% (32 cases, and 1 with no value); Young's modulus 14% low and 20% (32 cases); index 7% high and 11% (18 cases); dielectric constant κ 4% high and 24% (8 cases, and 2 with no value); Tauc gap 22% low and 29% (27 cases). Over amorphous materials of all sorts, they were 1% high and 2% for 50 bond lengths, and 1% high and 13% for 53 coordination numbers. Between like materials the Tauc gap did no better than predicting no change. There were too few cases to judge dielectric constant κ. No formation energy or thermal conductivity was compared.", "properties": {"density": {"bar": "met", "least_change_taken_as_resolved": "10%"}, "Young's modulus": {"bar": "missed, with an error in a change of 20%, against a bar of 13% and 44% for predicting no change", "least_change_taken_as_resolved": "22%"}, "refractive index": {"bar": "missed, with an error in a change of 11%, against a bar of 3.5% and 22% for predicting no change", "least_change_taken_as_resolved": "13%"}, "mean bond length": {"bar": "missed, with an error in a change of 2.7% among films, against a bar of 2% and 22% for predicting no change", "least_change_taken_as_resolved": "4%"}, "mean coordination number": {"bar": "missed, with an error in a change of 13% (15% among films), against a bar of 10% and 69% for predicting no change", "least_change_taken_as_resolved": "17%"}}, "failed": {"Tauc gap, between like materials": "an error in a change of 29%, against a bar of 9% and 24% for predicting no change"}}, "atoms_in_the_cell": {"Ge": 38, "Sb": 14, "Te": 48}, "density_g_per_cm3": 5.72, "youngs_modulus_gpa": 32.699, "mean_coordination": 3.0, "mean_bond_length_angstrom": 2.747, "formation_energy_ev_per_atom": 0.06, "refractive_index": 4.959, "tauc_gap_ev": 0.326, "bulk_modulus_gpa": 23.786, "shear_modulus_gpa": 12.865, "hse06_gap_between_levels_at_gamma_ev": 0.345, "failures": ["It gave no response to a field. Its gap in r²SCAN is under 0.25 eV, which is too narrow for a finite field."], "structure_from_the_learned_potential": {"cubic_cell_side_angstrom": 14.432, "positions_angstrom": {"Ge": [[5.787, 9.898, 9.487], [11.222, 11.621, 2.971], [7.029, 4.062, 3.253], [11.578, 2.24, 1.519], [8.738, 7.07, 5.266], [5.625, 6.292, 10.313], [7.373, 13.171, 11.049], [3.541, 12.65, 6.93], [9.052, 12.321, 1.721], [8.191, 2.414, 12.586], [1.966, 13.115, 11.779], [0.639, 5.137, 3.531], [0.913, 11.084, 10.526], [1.32, 9.565, 8.598], [8.483, 9.523, 4.974], [13.222, 5.811, 8.922], [13.78, 8.326, 5.603], [12.515, 4.528, 5.671], [2.397, 10.504, 6.536], [4.57, 3.328, 5.912], [10.49, 2.273, 8.788], [13.891, 12.559, 9.152], [6.575, 10.806, 5.983], [0.846, 4.905, 1.033], [12.317, 4.901, 13.12], [9.834, 13.334, 11.252], [2.288, 7.503, 9.521], [6.634, 13.61, 8.679], [5.538, 13.023, 5.312], [11.697, 8.129, 4.256], [6.657, 0.312, 12.84], [8.2, 7.417, 1.133], [4.755, 11.556, 13.304], [4.832, 9.11, 3.219], [8.271, 1.277, 2.818], [11.148, 10.043, 11.125], [9.379, 7.892, 11.687], [6.014, 6.328, 0.204]], "Sb": [[1.761, 0.237, 6.885], [2.75, 0.834, 0.586], [2.095, 8.815, 0.202], [12.245, 0.751, 5.476], [0.486, 5.987, 6.116], [2.501, 3.617, 9.53], [13.461, 11.657, 14.158], [8.767, 4.412, 8.84], [6.369, 6.34, 6.21], [0.724, 10.323, 4.413], [2.4, 0.112, 3.527], [3.868, 3.248, 1.731], [0.04, 2.325, 0.832], [4.664, 3.824, 11.532]], "Te": [[7.731, 9.701, 2.482], [3.601, 5.767, 8.011], [7.924, 11.267, 8.163], [12.977, 2.976, 8.381], [7.051, 10.697, 11.911], [13.939, 2.997, 12.447], [7.38, 3.618, 6.308], [4.125, 1.683, 7.961], [5.187, 6.13, 3.479], [4.063, 11.997, 3.376], [10.746, 10.753, 5.47], [4.626, 9.032, 6.605], [11.24, 12.159, 9.329], [13.872, 12.555, 6.527], [10.576, 1.402, 11.389], [0.725, 5.928, 10.874], [4.04, 8.265, 11.3], [5.928, 13.374, 0.547], [13.673, 6.708, 0.009], [4.916, 9.213, 0.379], [8.392, 13.373, 4.124], [13.266, 8.907, 8.117], [6.469, 3.519, 0.609], [6.875, 2.545, 10.112], [2.048, 8.157, 2.997], [11.141, 5.787, 10.885], [4.166, 1.039, 12.148], [1.84, 11.618, 0.443], [12.527, 5.621, 3.116], [4.925, 1.397, 4.008], [0.832, 0.314, 9.692], [10.306, 8.193, 14.213], [7.463, 5.992, 12.355], [12.965, 13.613, 3.12], [10.274, 4.138, 0.088], [0.408, 2.527, 4.042], [3.009, 5.274, 14.096], [4.277, 12.413, 9.446], [10.478, 2.521, 4.002], [9.832, 0.366, 7.137], [9.181, 5.777, 3.007], [7.492, 7.542, 8.866], [10.438, 11.667, 13.183], [12.728, 9.582, 2.227], [9.748, 0.428, 0.632], [13.746, 9.627, 12.043], [13.892, 13.929, 12.654], [10.642, 6.253, 6.896]]}}, "structure_relaxed_by_dft": {"cubic_cell_side_angstrom": 14.54, "positions_angstrom": {"Ge": [[5.821, 9.95, 9.453], [11.173, 11.71, 2.99], [7.117, 4.021, 3.246], [11.562, 2.129, 1.564], [8.751, 7.01, 5.237], [5.686, 6.329, 10.368], [7.401, 13.246, 11.026], [3.565, 12.725, 6.904], [8.917, 12.584, 1.818], [8.16, 2.461, 12.607], [2.024, 12.999, 12.106], [1.422, 5.193, 3.56], [0.866, 11.128, 10.704], [1.297, 9.646, 8.721], [8.492, 9.474, 4.926], [13.111, 5.663, 9.079], [13.846, 8.633, 5.646], [12.557, 4.443, 5.789], [2.424, 10.565, 6.659], [4.339, 3.27, 5.694], [10.731, 2.339, 8.969], [13.938, 12.711, 9.438], [6.615, 10.805, 5.966], [0.994, 5.091, 0.983], [12.428, 5.103, 13.261], [9.84, 13.468, 11.364], [2.165, 7.529, 9.59], [6.745, 13.635, 8.626], [5.608, 13.048, 5.278], [11.761, 8.24, 4.265], [6.642, 0.339, 12.755], [8.284, 7.417, 1.079], [4.849, 11.589, 13.311], [4.98, 9.393, 3.152], [8.373, 1.395, 3.277], [11.039, 10.22, 11.662], [9.334, 7.874, 11.635], [5.941, 6.32, 0.328]], "Sb": [[1.744, 0.166, 7.023], [2.477, 0.929, 0.59], [2.205, 8.791, 0.305], [12.52, 0.728, 5.73], [0.378, 6.149, 5.934], [2.448, 3.576, 9.478], [13.585, 11.69, 14.239], [9.112, 4.617, 8.749], [6.366, 6.295, 6.252], [0.824, 10.58, 4.5], [2.19, 0.316, 3.502], [3.89, 3.316, 1.541], [0.052, 2.536, 0.834], [4.676, 3.809, 11.418]], "Te": [[7.961, 9.766, 2.384], [3.12, 5.809, 7.777], [7.996, 11.247, 8.159], [13.294, 2.877, 8.89], [7.109, 10.714, 11.858], [14.045, 3.016, 12.663], [7.193, 3.558, 6.141], [4.122, 1.72, 7.921], [5.114, 5.914, 3.444], [4.287, 12.05, 3.188], [10.751, 10.743, 5.511], [4.597, 9.039, 6.463], [11.263, 12.084, 9.616], [13.904, 12.656, 6.767], [10.598, 1.411, 11.574], [0.621, 5.952, 10.974], [4.003, 8.257, 11.292], [6.041, 13.448, 0.373], [13.844, 6.86, 0.219], [5.06, 9.263, 0.313], [8.44, 13.51, 4.385], [13.349, 9.07, 8.201], [6.508, 3.49, 0.48], [7.049, 2.804, 10.044], [2.208, 8.407, 3.144], [10.971, 5.55, 10.899], [4.14, 1.045, 12.009], [1.894, 11.654, 0.326], [13.108, 5.674, 3.415], [4.883, 1.296, 3.863], [1.093, 0.189, 9.821], [10.359, 8.116, 14.119], [7.363, 6.139, 12.457], [12.914, 13.73, 3.33], [10.418, 4.146, 0.162], [0.984, 2.714, 4.59], [3.096, 5.27, 13.983], [4.388, 12.442, 9.399], [10.711, 2.612, 4.193], [10.136, 0.372, 7.316], [9.373, 5.781, 2.974], [7.568, 7.497, 8.802], [10.502, 12.153, 13.548], [12.729, 9.71, 2.171], [9.341, 0.676, 0.844], [13.738, 9.624, 12.157], [14.013, 13.915, 12.609], [10.856, 6.41, 6.805]]}}, "run_times": ["melt and quench on a learned NEP in LAMMPS, and an anneal on PET-MAD-S 1.6, 6 runs (100 atoms): 837 to 1,148 s each on 4 vCPUs (AMD EPYC).", "r²SCAN+rVV10 relaxation in VASP, 6 runs (100 atoms): 635 to 1,486 s each on 16 vCPUs (AMD EPYC, Intel Xeon).", "r²SCAN response to a field in VASP, with no result, 3 runs: 57 to 142 s each on 16 vCPUs (AMD EPYC, Intel Xeon).", "r²SCAN+rVV10 elastic constants in VASP, 6 runs (100 atoms): 623 to 1,510 s each on 16 vCPUs (AMD EPYC, Intel Xeon).", "HSE06 levels in VASP, 4 runs (100 atoms): 139 to 294 s each on 16 vCPUs (AMD EPYC).", "r²SCAN optical spectrum in VASP, 4 runs (100 atoms): 544 to 696 s each on 16 vCPUs (AMD EPYC).", "r²SCAN response to a field in VASP (100 atoms): 3,075 s on 16 vCPUs (AMD EPYC).", "r²SCAN+rVV10 force constants in VASP (100 atoms): 872 s on 16 vCPUs (AMD EPYC)."]}